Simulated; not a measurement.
{"material": "amorphous Ba₀.₆Al₀.₄O₁.₂ on Si", "family": "amorphous insulators on silicon, germanium and other cubic channels", "design": {"channel": "Si", "host": "Ba", "guest": "Al", "share": 0.4, "nitrogen": 0}, "what": "one periodic stack of amorphous Ba₀.₆Al₀.₄O₁.₂ and Si(001), with two interfaces", "formula": "Al20Ba30O76Si88", "method": "A stack is periodic, with two abrupt interfaces on Si(001), and has no native oxide, interlayer, hydrogen or fixed charge. The insulator has just enough extra anions to take the electrons of the faces' cut bonds. The insulator was melted and quenched between the faces by the learned potential PET-MAD, with every mass set to 25 u, under restraints that keep the channel whole, its back bonds free of anions, the anions apart and the film unpolarised. Then r²SCAN relaxed it for up to about eight steps at one k-point, with the channel's inner planes held, and lined up the two sides by the potentials at their atoms. The insulator's edges are medians over 6 cells of the glass alone, which PET-MAD quenched and r²SCAN relaxed. They are from PBE0 with 1/ε∞ of exact exchange, in one snapshot of PET-MAD's zero-point and 300 K vibrations. The channel's edges are HSE06's at r²SCAN's lattice, with the valence edge raised as spin–orbit coupling raises r²SCAN's. The code is our DFT code, but for the channel's lattice and spin–orbit shift and the glass's ε∞, which are VASP's.", "check_against_measurements": {"summary": "This method failed its check, against internal photoemission from one group on 12 channels and photoemission from seven groups on silicon. Between channels, a change in the insulator's conduction edge over the channel's valence edge was 0.68 eV off (root mean square), where 0.5 was allowed and predicting no change gives 0.70. A change of insulator was 0.69 eV off for electrons, against 0.64, and 0.87 for holes, against 0.92. Without silica, both were about twice as far off as predicting no change. Against internal photoemission, the conduction edges of insulators other than silica lay 0.5 eV too low on silicon, on average, and 0.5 eV too high on germanium. Barriers for holes were 0.7 eV too high on average, and Al₂O₃'s and HfO₂'s on silicon 0.9 to 2.3 eV too high. Nine of the alloy channels weren't compared, SiGe among them. The channel's gap, which the barrier for electrons subtracts, is unchecked, as are the density, the permittivity and the bonds.", "properties": {}}, "caveats": ["The potential feels no long-range field, and it sets where the ions near the interface end up, and so the interface's dipole. Melting eight pairs again in r²SCAN moved their mean barriers by up to 0.7 eV, and the standard errors leave that out.", "A stack has a gap if r²SCAN gives it over 0.3 eV at its one k-point. The others are averaged in, and the mean is unsound if they are the majority.", "By our own rule, a cell is partly crystallised if its cations' strongest Bragg peak is over half a perfect crystal's. Glassy ones have 0.15 to 0.4 of it, and some lie between.", "The hybrid's gaps of these glasses can miss those of real films by about 2 eV either way. Silica's is 9.9 eV against a measured 8.9 (Afanas'ev and Stesmans, 2000)."], "this_stack": {"electron_barrier_ev": 1.231, "hole_barrier_ev": 3.009, "r2scan_gap_at_one_k_point_ev": 1.104}, "mean_of_all_stacks": {"electron_barrier_ev": 1.427, "hole_barrier_ev": 2.814, "percent_with_a_gap": 90.0}, "partly_crystallised": false, "strongest_bragg_peak_of_the_cations": 0.184, "mean_atom_of_the_channel_faces": {"bonds_to_insulator_anions": 2.0, "bonds_to_insulator_cations": 0.0, "bonds_along_the_face": 0.0, "share_with_under_four_bonds": 0.0}, "largest_force_left_ev_angstrom": 0.104, "quench_ps": 14.1, "structure_from_learned_potential": {"lattice_angstrom": [[10.88, 0.0, 0.0], [0.0, 10.88, 0.0], [0.0, 0.0, 34.361]], "sites_fractional": [["Si", 0.0098, 0.0153, 0.4023], ["Si", 0.2418, 0.2081, 0.3956], ["Si", 0.041, 0.4979, 0.3956], ["Si", 0.2207, 0.7319, 0.4058], ["Si", 0.5288, 0.0013, 0.3948], ["Si", 0.7088, 0.2397, 0.4057], ["Si", 0.5157, 0.5262, 0.3944], ["Si", 0.7368, 0.7264, 0.3951], ["Si", 0.1441, 0.3633, 0.3553], ["Si", 0.3808, 0.1055, 0.356], ["Si", 0.1171, 0.871, 0.362], ["Si", 0.3701, 0.6386, 0.3596], ["Si", 0.6187, 0.3731, 0.3585], ["Si", 0.8703, 0.1353, 0.3642], ["Si", 0.6389, 0.8716, 0.3542], ["Si", 0.8835, 0.6104, 0.3591], ["Si", 0.9977, 0.25, 0.319], ["Si", 0.2443, 0.9902, 0.318], ["Si", 0.9974, 0.7479, 0.3189], ["Si", 0.257, 0.5033, 0.3173], ["Si", 0.4956, 0.2472, 0.3176], ["Si", 0.7591, 0.0071, 0.318], ["Si", 0.4995, 0.7531, 0.3172], ["Si", 0.7497, 0.4952, 0.3182], ["Si", 0.125, 0.125, 0.2771], ["Si", 0.375, 0.375, 0.2771], ["Si", 0.125, 0.625, 0.2771], ["Si", 0.375, 0.875, 0.2771], ["Si", 0.625, 0.125, 0.2771], ["Si", 0.875, 0.375, 0.2771], ["Si", 0.625, 0.625, 0.2771], ["Si", 0.875, 0.875, 0.2771], ["Si", 0.0, 0.0, 0.2375], ["Si", 0.25, 0.25, 0.2375], ["Si", 0.0, 0.5, 0.2375], ["Si", 0.25, 0.75, 0.2375], ["Si", 0.5, 0.0, 0.2375], ["Si", 0.75, 0.25, 0.2375], ["Si", 0.5, 0.5, 0.2375], ["Si", 0.75, 0.75, 0.2375], ["Si", 0.125, 0.375, 0.1979], ["Si", 0.375, 0.125, 0.1979], ["Si", 0.125, 0.875, 0.1979], ["Si", 0.375, 0.625, 0.1979], ["Si", 0.625, 0.375, 0.1979], ["Si", 0.875, 0.125, 0.1979], ["Si", 0.625, 0.875, 0.1979], ["Si", 0.875, 0.625, 0.1979], ["Si", 0.0, 0.25, 0.1583], ["Si", 0.25, 0.0, 0.1583], ["Si", 0.0, 0.75, 0.1583], ["Si", 0.25, 0.5, 0.1583], ["Si", 0.5, 0.25, 0.1583], ["Si", 0.75, 0.0, 0.1583], ["Si", 0.5, 0.75, 0.1583], ["Si", 0.75, 0.5, 0.1583], ["Si", 0.125, 0.125, 0.1187], ["Si", 0.375, 0.375, 0.1187], ["Si", 0.125, 0.625, 0.1187], ["Si", 0.375, 0.875, 0.1187], ["Si", 0.625, 0.125, 0.1187], ["Si", 0.875, 0.375, 0.1187], ["Si", 0.625, 0.625, 0.1187], ["Si", 0.875, 0.875, 0.1187], ["Si", 0.002, 0.9977, 0.0795], ["Si", 0.2497, 0.2491, 0.0795], ["Si", 0.999, 0.501, 0.079], ["Si", 0.2505, 0.75, 0.0785], ["Si", 0.4993, 0.0007, 0.0782], ["Si", 0.7486, 0.2513, 0.0786], ["Si", 0.5009, 0.4997, 0.079], ["Si", 0.7482, 0.7527, 0.0794], ["Si", 0.1256, 0.3764, 0.0403], ["Si", 0.3701, 0.1214, 0.0387], ["Si", 0.1274, 0.8741, 0.0384], ["Si", 0.3769, 0.6267, 0.0392], ["Si", 0.6246, 0.375, 0.0379], ["Si", 0.8758, 0.1242, 0.0409], ["Si", 0.6257, 0.8785, 0.0384], ["Si", 0.8738, 0.6271, 0.0404], ["Si", 0.0181, 0.2318, 0.0027], ["Si", 0.2272, 0.0183, 0.9971], ["Si", 0.9828, 0.766, 0.0004], ["Si", 0.2698, 0.4813, 0.0015], ["Si", 0.4749, 0.2657, 0.0009], ["Si", 0.7745, 0.9828, 0.9997], ["Si", 0.5179, 0.7355, 0.9995], ["Si", 0.7306, 0.5257, 0.0002], ["Ba", 0.3236, 0.2985, 0.5623], ["O", 0.5426, 0.3955, 0.8575], ["Al", 0.9009, 0.7134, 0.8423], ["O", 0.9535, 0.0851, 0.5306], ["Al", 0.207, 0.5497, 0.5165], ["O", 0.0455, 0.6458, 0.8303], ["O", 0.4745, 0.0998, 0.5718], ["Al", 0.0278, 0.7408, 0.535], ["O", 0.0569, 0.7134, 0.5846], ["O", 0.186, 0.491, 0.564], ["O", 0.126, 0.6141, 0.4121], ["O", 0.9332, 0.2066, 0.8719], ["Ba", 0.7577, 0.7546, 0.9262], ["Ba", 0.2461, 0.3833, 0.6816], ["Ba", 0.9216, 0.4941, 0.6637], ["Ba", 0.958, 0.9227, 0.7302], ["Al", 0.7058, 0.0325, 0.7092], ["O", 0.5126, 0.2159, 0.9586], ["Al", 0.7177, 0.7765, 0.7605], ["O", 0.6286, 0.6347, 0.9907], ["O", 0.3057, 0.2568, 0.4359], ["O", 0.5785, 0.2022, 0.7964], ["Ba", 0.1462, 0.8546, 0.8187], ["O", 0.4529, 0.4884, 0.4357], ["O", 0.473, 0.7831, 0.9577], ["Ba", 0.7682, 0.9511, 0.5672], ["O", 0.4857, 0.9249, 0.4319], ["Ba", 0.7883, 0.3627, 0.837], ["O", 0.8301, 0.1387, 0.7115], ["O", 0.3597, 0.8756, 0.5976], ["O", 0.2257, 0.5255, 0.9591], ["Ba", 0.2521, 0.7406, 0.9302], ["Al", 0.84, 0.885, 0.4733], ["Ba", 0.6242, 0.2569, 0.6075], ["Ba", 0.7762, 0.0125, 0.8346], ["O", 0.0235, 0.7142, 0.9585], ["O", 0.9443, 0.8554, 0.8659], ["O", 0.0416, 0.2981, 0.7092], ["Al", 0.7356, 0.7616, 0.6693], ["O", 0.2576, 0.9715, 0.9536], ["Al", 0.047, 0.4211, 0.5802], ["O", 0.9941, 0.4161, 0.4314], ["O", 0.7124, 0.9236, 0.6716], ["Al", 0.1732, 0.7492, 0.6993], ["O", 0.833, 0.1735, 0.5971], ["O", 0.2584, 0.4178, 0.4928], ["O", 0.3108, 0.6745, 0.5195], ["O", 0.8479, 0.7468, 0.6322], ["O", 0.0661, 0.6159, 0.5058], ["O", 0.1087, 0.344, 0.622], ["Ba", 0.0041, 0.4854, 0.9252], ["Ba", 0.5254, 0.7282, 0.4738], ["O", 0.6284, 0.8561, 0.8744], ["Ba", 0.4628, 0.9165, 0.6584], ["O", 0.863, 0.3463, 0.7677], ["O", 0.1237, 0.8705, 0.5232], ["O", 0.6923, 0.4271, 0.66], ["Al", 0.8767, 0.2201, 0.5498], ["Al", 0.3563, 0.9897, 0.5628], ["O", 0.9985, 0.3233, 0.5423], ["O", 0.6035, 0.6774, 0.6541], ["O", 0.172, 0.4497, 0.873], ["O", 0.9636, 0.2732, 0.9613], ["Al", 0.5552, 0.5167, 0.6593], ["Al", 0.5236, 0.2368, 0.8435], ["Ba", 0.3796, 0.6249, 0.7492], ["O", 0.127, 0.1152, 0.4117], ["Ba", 0.5328, 0.0807, 0.4878], ["Al", 0.9978, 0.8065, 0.6215], ["O", 0.9973, 0.9487, 0.5958], ["Ba", 0.2987, 0.6601, 0.6035], ["O", 0.4746, 0.4675, 0.6164], ["Al", 0.9407, 0.2257, 0.7422], ["Al", 0.2605, 0.8178, 0.4996], ["O", 0.2913, 0.6875, 0.8499], ["Al", 0.0752, 0.0009, 0.5527], ["Ba", 0.641, 0.3239, 0.731], ["O", 0.8158, 0.6053, 0.869], ["O", 0.119, 0.1238, 0.9903], ["Ba", 0.0043, 0.1459, 0.6433], ["O", 0.6139, 0.1205, 0.4115], ["O", 0.4945, 0.318, 0.4952], ["O", 0.9082, 0.4871, 0.5942], ["O", 0.7817, 0.7745, 0.4381], ["O", 0.259, 0.7832, 0.4486], ["O", 0.3735, 0.3749, 0.991], ["O", 0.4706, 0.4773, 0.7018], ["Ba", 0.7312, 0.2619, 0.9342], ["O", 0.6267, 0.6253, 0.4087], ["O", 0.6735, 0.5126, 0.5073], ["Ba", 0.1482, 0.2647, 0.8213], ["O", 0.5607, 0.1015, 0.709], ["O", 0.1303, 0.7809, 0.7494], ["O", 0.3699, 0.1851, 0.8537], ["O", 0.7853, 0.7171, 0.7169], ["O", 0.7311, 0.2648, 0.5306], ["O", 0.5689, 0.7424, 0.7761], ["Ba", 0.5594, 0.6583, 0.8448], ["Ba", 0.4896, 0.0095, 0.7721], ["O", 0.8322, 0.7526, 0.7968], ["O", 0.95, 0.9707, 0.4438], ["Ba", 0.7177, 0.5782, 0.5801], ["O", 0.8861, 0.7891, 0.515], ["O", 0.6331, 0.16, 0.8741], ["O", 0.8802, 0.8757, 0.9896], ["O", 0.1505, 0.5885, 0.6944], ["O", 0.7822, 0.4887, 0.9582], ["O", 0.0098, 0.1141, 0.7736], ["Ba", 0.069, 0.2443, 0.4759], ["Al", 0.189, 0.5641, 0.8373], ["O", 0.7115, 0.9459, 0.4958], ["Ba", 0.9992, 0.0557, 0.9198], ["Ba", 0.5011, 0.0057, 0.9156], ["Ba", 0.8681, 0.5652, 0.4707], ["O", 0.7393, 0.0281, 0.9563], ["O", 0.0749, 0.829, 0.6666], ["Ba", 0.0066, 0.5585, 0.7585], ["Ba", 0.3638, 0.3663, 0.9073], ["Al", 0.3807, 0.3739, 0.4631], ["O", 0.7202, 0.3044, 0.4487], ["Al", 0.6542, 0.3573, 0.4953], ["O", 0.3283, 0.7875, 0.6974], ["O", 0.3731, 0.9231, 0.5149], ["O", 0.2078, 0.487, 0.7925], ["O", 0.7152, 0.943, 0.7538], ["O", 0.2139, 0.0786, 0.562]]}, "structure_after_r2scan": {"lattice_angstrom": [[10.88, 0.0, 0.0], [0.0, 10.88, 0.0], [0.0, 0.0, 34.361]], "sites_fractional": [["Si", 0.0078, 0.0196, 0.4003], ["Si", 0.2408, 0.2116, 0.3935], ["Si", 0.039, 0.4993, 0.3936], ["Si", 0.2185, 0.7338, 0.403], ["Si", 0.5287, 0.0035, 0.3926], ["Si", 0.7058, 0.2442, 0.4024], ["Si", 0.5132, 0.5308, 0.3924], ["Si", 0.7365, 0.7283, 0.3929], ["Si", 0.143, 0.3653, 0.3539], ["Si", 0.3798, 0.1074, 0.3549], ["Si", 0.1146, 0.8735, 0.3608], ["Si", 0.3687, 0.6424, 0.3581], ["Si", 0.6152, 0.3767, 0.3567], ["Si", 0.8692, 0.14, 0.3631], ["Si", 0.6396, 0.8737, 0.3527], ["Si", 0.8825, 0.6116, 0.3579], ["Si", 0.9982, 0.2507, 0.318], ["Si", 0.2438, 0.991, 0.3173], ["Si", 0.9971, 0.7482, 0.318], ["Si", 0.2575, 0.5046, 0.3166], ["Si", 0.495, 0.2475, 0.3166], ["Si", 0.7603, 0.0091, 0.3172], ["Si", 0.5004, 0.7542, 0.3163], ["Si", 0.7494, 0.4965, 0.3173], ["Si", 0.125, 0.125, 0.2771], ["Si", 0.375, 0.375, 0.2771], ["Si", 0.125, 0.625, 0.2771], ["Si", 0.375, 0.875, 0.2771], ["Si", 0.625, 0.125, 0.2771], ["Si", 0.875, 0.375, 0.2771], ["Si", 0.625, 0.625, 0.2771], ["Si", 0.875, 0.875, 0.2771], ["Si", 0.0, 0.0, 0.2375], ["Si", 0.25, 0.25, 0.2375], ["Si", 0.0, 0.5, 0.2375], ["Si", 0.25, 0.75, 0.2375], ["Si", 0.5, 0.0, 0.2375], ["Si", 0.75, 0.25, 0.2375], ["Si", 0.5, 0.5, 0.2375], ["Si", 0.75, 0.75, 0.2375], ["Si", 0.125, 0.375, 0.1979], ["Si", 0.375, 0.125, 0.1979], ["Si", 0.125, 0.875, 0.1979], ["Si", 0.375, 0.625, 0.1979], ["Si", 0.625, 0.375, 0.1979], ["Si", 0.875, 0.125, 0.1979], ["Si", 0.625, 0.875, 0.1979], ["Si", 0.875, 0.625, 0.1979], ["Si", 0.0, 0.25, 0.1583], ["Si", 0.25, 0.0, 0.1583], ["Si", 0.0, 0.75, 0.1583], ["Si", 0.25, 0.5, 0.1583], ["Si", 0.5, 0.25, 0.1583], ["Si", 0.75, 0.0, 0.1583], ["Si", 0.5, 0.75, 0.1583], ["Si", 0.75, 0.5, 0.1583], ["Si", 0.125, 0.125, 0.1187], ["Si", 0.375, 0.375, 0.1187], ["Si", 0.125, 0.625, 0.1187], ["Si", 0.375, 0.875, 0.1187], ["Si", 0.625, 0.125, 0.1187], ["Si", 0.875, 0.375, 0.1187], ["Si", 0.625, 0.625, 0.1187], ["Si", 0.875, 0.875, 0.1187], ["Si", 0.0013, 0.9981, 0.079], ["Si", 0.2496, 0.2486, 0.079], ["Si", 0.9989, 0.501, 0.0786], ["Si", 0.2503, 0.7505, 0.0783], ["Si", 0.4999, 0.9999, 0.0779], ["Si", 0.7492, 0.2508, 0.0782], ["Si", 0.501, 0.4997, 0.0787], ["Si", 0.7492, 0.7517, 0.079], ["Si", 0.1247, 0.3761, 0.0395], ["Si", 0.3707, 0.1208, 0.0381], ["Si", 0.1266, 0.8745, 0.0378], ["Si", 0.3766, 0.627, 0.0388], ["Si", 0.625, 0.3747, 0.0375], ["Si", 0.8756, 0.124, 0.0397], ["Si", 0.6262, 0.8767, 0.0377], ["Si", 0.8738, 0.6269, 0.0391], ["Si", 0.0189, 0.2309, 0.0013], ["Si", 0.2271, 0.0184, 0.9963], ["Si", 0.9824, 0.7671, 0.9992], ["Si", 0.2702, 0.4809, 0.0011], ["Si", 0.4743, 0.2668, 0.0006], ["Si", 0.774, 0.9811, 0.9987], ["Si", 0.5189, 0.7334, 0.9986], ["Si", 0.7302, 0.5248, 0.9991], ["Ba", 0.3143, 0.3074, 0.5616], ["O", 0.537, 0.4009, 0.8547], ["Al", 0.8938, 0.7132, 0.8396], ["O", 0.9499, 0.0915, 0.5267], ["Al", 0.2013, 0.5557, 0.5146], ["O", 0.0388, 0.6429, 0.8289], ["O", 0.47, 0.1087, 0.5673], ["Al", 0.0225, 0.7477, 0.5322], ["O", 0.0493, 0.722, 0.582], ["O", 0.1758, 0.4982, 0.562], ["O", 0.1253, 0.6151, 0.4094], ["O", 0.9295, 0.1943, 0.8687], ["Ba", 0.7532, 0.7531, 0.9242], ["Ba", 0.2278, 0.3936, 0.6787], ["Ba", 0.9027, 0.4957, 0.6623], ["Ba", 0.9537, 0.9291, 0.7303], ["Al", 0.6935, 0.0353, 0.7089], ["O", 0.5121, 0.2185, 0.9577], ["Al", 0.7146, 0.7779, 0.7578], ["O", 0.6261, 0.6305, 0.9875], ["O", 0.3038, 0.2627, 0.4336], ["O", 0.5804, 0.2068, 0.7955], ["Ba", 0.1415, 0.8504, 0.8177], ["O", 0.4486, 0.4948, 0.4336], ["O", 0.4747, 0.7821, 0.9563], ["Ba", 0.762, 0.9595, 0.5646], ["O", 0.4843, 0.9289, 0.4298], ["Ba", 0.7821, 0.3641, 0.8357], ["O", 0.817, 0.1428, 0.7101], ["O", 0.3591, 0.8837, 0.5942], ["O", 0.2263, 0.5251, 0.9582], ["Ba", 0.2532, 0.7409, 0.9303], ["Al", 0.8358, 0.8894, 0.471], ["Ba", 0.6187, 0.2739, 0.5994], ["Ba", 0.772, 0.0176, 0.8351], ["O", 0.0246, 0.7166, 0.9569], ["O", 0.9377, 0.8536, 0.8635], ["O", 0.0217, 0.3077, 0.7041], ["Al", 0.7284, 0.7703, 0.666], ["O", 0.258, 0.9707, 0.9525], ["Al", 0.037, 0.426, 0.5776], ["O", 0.9919, 0.4185, 0.4298], ["O", 0.6993, 0.9305, 0.67], ["Al", 0.1589, 0.7485, 0.6946], ["O", 0.8251, 0.1803, 0.5923], ["O", 0.2542, 0.4234, 0.4911], ["O", 0.3059, 0.6799, 0.5171], ["O", 0.8356, 0.7628, 0.627], ["O", 0.062, 0.6235, 0.503], ["O", 0.1005, 0.3427, 0.6178], ["Ba", 0.007, 0.487, 0.9268], ["Ba", 0.5235, 0.7354, 0.4723], ["O", 0.6233, 0.8605, 0.8723], ["Ba", 0.4533, 0.9195, 0.6569], ["O", 0.8506, 0.3532, 0.7651], ["O", 0.1184, 0.8765, 0.5198], ["O", 0.6771, 0.4264, 0.657], ["Al", 0.872, 0.2256, 0.5452], ["Al", 0.353, 0.9969, 0.5591], ["O", 0.9904, 0.3326, 0.5382], ["O", 0.6, 0.6811, 0.6503], ["O", 0.1687, 0.4487, 0.8713], ["O", 0.9644, 0.2712, 0.9593], ["Al", 0.5445, 0.5219, 0.6554], ["Al", 0.5194, 0.2416, 0.8421], ["Ba", 0.3706, 0.6318, 0.7455], ["O", 0.1264, 0.1181, 0.4094], ["Ba", 0.5287, 0.0877, 0.4855], ["Al", 0.9889, 0.8163, 0.6183], ["O", 0.9933, 0.9582, 0.5924], ["Ba", 0.2899, 0.6691, 0.6026], ["O", 0.4658, 0.4795, 0.6115], ["Al", 0.9286, 0.2343, 0.7392], ["Al", 0.2561, 0.8223, 0.4968], ["O", 0.2854, 0.6872, 0.8475], ["Al", 0.0712, 0.0079, 0.5492], ["Ba", 0.6254, 0.326, 0.7284], ["O", 0.801, 0.6087, 0.8648], ["O", 0.1211, 0.125, 0.9878], ["Ba", 0.987, 0.1516, 0.6415], ["O", 0.6134, 0.1238, 0.4085], ["O", 0.491, 0.3245, 0.4926], ["O", 0.8971, 0.4911, 0.592], ["O", 0.7815, 0.7779, 0.4356], ["O", 0.2566, 0.7866, 0.4456], ["O", 0.3733, 0.3753, 0.9894], ["O", 0.4563, 0.4818, 0.6973], ["Ba", 0.7307, 0.2612, 0.9344], ["O", 0.625, 0.6291, 0.4062], ["O", 0.6695, 0.5192, 0.5044], ["Ba", 0.1405, 0.2618, 0.8215], ["O", 0.5462, 0.1, 0.7104], ["O", 0.1359, 0.7878, 0.7455], ["O", 0.3655, 0.1878, 0.8494], ["O", 0.7802, 0.7233, 0.7131], ["O", 0.7277, 0.2679, 0.5252], ["O", 0.5664, 0.7389, 0.7732], ["Ba", 0.5527, 0.6594, 0.8431], ["Ba", 0.4863, 0.0143, 0.7758], ["O", 0.8346, 0.7531, 0.7925], ["O", 0.9462, 0.9751, 0.4415], ["Ba", 0.7135, 0.5984, 0.5759], ["O", 0.8802, 0.7944, 0.5128], ["O", 0.6262, 0.1664, 0.8736], ["O", 0.8809, 0.8765, 0.9867], ["O", 0.1198, 0.5912, 0.6909], ["O", 0.7829, 0.4876, 0.9568], ["O", 0.0089, 0.126, 0.7686], ["Ba", 0.0717, 0.2479, 0.4741], ["Al", 0.1839, 0.5625, 0.8354], ["O", 0.7044, 0.9467, 0.4931], ["Ba", 0.9944, 0.0482, 0.9201], ["Ba", 0.5015, 0.0071, 0.9178], ["Ba", 0.8656, 0.568, 0.4683], ["O", 0.736, 0.0254, 0.955], ["O", 0.0609, 0.8377, 0.6641], ["Ba", 0.9973, 0.5594, 0.757], ["Ba", 0.3631, 0.3696, 0.9066], ["Al", 0.3766, 0.381, 0.4613], ["O", 0.7141, 0.3131, 0.4448], ["Al", 0.6497, 0.3643, 0.4915], ["O", 0.3153, 0.7651, 0.6852], ["O", 0.3693, 0.9274, 0.5116], ["O", 0.2018, 0.4895, 0.7898], ["O", 0.7097, 0.9442, 0.7526], ["O", 0.2107, 0.0852, 0.5568]]}, "definitions": "The barrier for holes is the channel's valence edge less the insulator's, and that for electrons is the insulator's conduction edge less the channel's. By our own rule, the glass's valence edge passes over one filled level for every 20 anions, which in oxides usually puts it 0.2 to 0.7 eV under the highest, and with nitrogen can put it further. Its conduction edge passes over up to as many empty levels that are spread over fewer than ten atoms.", "run_times": ["r²SCAN and HSE06 on the channel's crystal in our DFT code (8 atoms): 26 s on 16 vCPUs (Intel Xeon).", "melt, quench and vibrations of the glass with PET-MAD, 6 runs (99 atoms): 1,309 to 2,111 s each on 4 vCPUs (AMD EPYC).", "r²SCAN relaxation of the glass in our DFT code, 6 runs (99 atoms): 98 to 584 s each on 16 vCPUs (AMD EPYC).", "levels of the glass in our DFT code, once with HSE06 and twice with dielectric-dependent PBE0, 6 runs (99 atoms): 202 to 371 s each on 16 vCPUs (AMD EPYC).", "melt and quench of the insulator on the channel with PET-MAD, 10 runs (214 atoms): 569 to 1,355 s each on 16 vCPUs (AMD EPYC, Intel Xeon).", "r²SCAN relaxation of the stack in our DFT code, 10 runs (214 atoms): 150 to 335 s each on 16 vCPUs (AMD EPYC, Intel Xeon)."]}